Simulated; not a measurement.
{"formula": "La2Mn3Cu9P7", "space_group": "P-6", "property": "surface energy and work function", "of": {"face": "(1 1 -2 0)", "terminations": ["Mn (out of MnCu), with P at 0.10 Å beneath it as cut", "Cu (out of MnCu), with Cu at 0.58 Å beneath it as cut"]}, "method": {"name": "r²SCAN on a slab", "program": "dft", "known_error": "In our r²SCAN tests on four faces of Fe and Ni, work functions were 0.25 to 1.0 eV too low, and Fe's mean surface energy matched measurement; other magnets' are untested."}, "notes": ["The slab was started in the crystal's magnetic order, and no other was tried at the face.", "The surface stress is rough: in our test on one face of a metal, it went from 0.8 to 1.9 N/m with the mesh and the thickness.", "The moments are sizes, for each element's outermost atoms, however deep those lie. Each is within a sphere whose radius is about 0.4 of its atom's shortest bond, so a change in that bond at the face changes the value by that alone.", "The cut shares one plane's atoms unevenly between the two sides, and a face that ends in a whole plane can have very different values.", "The cut breaks 17.0 Mn–Cu (2.71 to 2.94 Å), 13.9 Cu–P (2.32 to 2.47 Å), 10.8 La–Cu (3.21 to 3.36 Å), 6.2 Mn–P (2.47 to 2.73 Å), 3.1 Cu–Cu (2.56 to 2.57 Å) and 3.1 La–P (2.99 Å) bonds per nm², for the two new faces together.", "The slab's two sides differ, so its energy and stress are their means, and any pair of numbers is in the order of the terminations.", "The slab is bare and stoichiometric. A learned potential (PET-OMat) chose its cut and starting positions, from which r²SCAN relaxed it, with its middle held. A reconstruction may have been missed, and no other thickness was tried.", "The remaining notes are on the crystal's structure and ground state.", "r²SCAN can give a metal moments that are too large, or that the real one lacks, and can choose the wrong order."], "caution": "The crystal's structure or ground state is in some doubt; see the notes after the results.", "structure": {"cell": {"a": 9.596, "c": 3.894}, "sites": [["La", "1a", 0, 0, 0], ["La", "1d", "1/3", "2/3", 0.5], ["Mn", "3j", 0.4497, 0.212, 0], ["Cu", "3j", 0.0888, 0.7098, 0], ["Cu", "3k", 0.0345, 0.2811, 0.5], ["Cu", "3k", 0.5078, 0.4532, 0.5], ["P", "1f", "2/3", "1/3", 0.5], ["P", "3j", 0.076, 0.4464, 0], ["P", "3k", 0.2517, 0.2195, 0.5]], "relaxed_in": "r²SCAN", "starting_structure": "a measured one from the Crystallography Open Database", "slab": {"atoms": 63, "thickness_A": 14.4, "surface_cell": {"a": 3.89, "b": 16.63, "gamma": 90.0}}}, "values": {"mean_surface_energy_J_per_m2": 1.19, "work_function_eV": [3.62, 4.32], "mean_tensile_surface_stress_averaged_over_directions_N_per_m": 0.6, "outer_atoms_move_out_from_slab_middle_A": [{"Mn": -0.4}, {"Cu": -0.39}], "moment_within_spheres_of_topmost_atoms_μB": [{"Mn": 3.83}, {"Mn": 4.17}], "their_moment_within_spheres_in_the_crystal_μB": [{"Mn": 3.95}, {"Mn": 3.88}]}, "ground_state": {"method": "r²SCAN", "program": "dft", "energy_above_hull_meV_per_atom": 0, "magnetic_order": "ferrimagnetic", "kind_of_order_is_decided_in_this_method": false}, "notes_on_the_results": {"notes": ["Another cut of this face gives 1.2 J/m², as the mean of its two sides.", "The remaining notes are on the crystal's structure and ground state.", "The magnetic order is undecided, since the lowest states are too close to rank with confidence.", "A non-collinear magnetic order, of which none was calculated, is likely to be lower.", "In its magnetic order, a distortion shifts atoms by up to 0.03 Å, which is averaged out in the structure that is given."]}, "run_times": {"this_property": ["The learned potential PET-OMat, first guess at the structure, which DFT may not use (21 atoms): 7 s on 4 vCPUs (Intel Xeon).", "The learned potential PET-OMat, screening and relaxations of candidate slabs, 4 runs: from 65 s (at most 96 atoms, 1 face) to 3.8 min (at most 96 atoms, 8 faces) on 16 vCPUs (AMD EPYC), summing to 9.2 min.", "r²SCAN relaxation in a fixed cell, 5 runs (spin-polarised, cell with vacuum): from 2.3 min (42 atoms, 40 k-points, 5 steps) to 10 min (105 atoms, 12 k-points, 6 steps) on 16 vCPUs, summing to 32 min.", "r²SCAN single point (105 atoms, 30 k-points, spin-polarised, cell with vacuum): 11 min on 32 vCPUs (AMD EPYC).", "r²SCAN single point, 7 runs (spin-polarised): from 3.1 min (21 atoms, 672 k-points) to 4.9 min (42 atoms, 84 k-points, cell with vacuum) on 16 vCPUs, summing to 28 min.", "Together these used 25 vCPU-hours.", "These runs were for 5 cuts of its faces together."]}}